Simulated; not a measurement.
{"material": "β-Al₀.₇₅Ga₁.₂₅O₃/β-Al₀.₇₅In₀.₂₅GaO₃ on β-Al₀.₇₅In₀.₂₅GaO₃(001)", "family": "junctions of β-Ga₂O₃'s alloys", "design": {"substrate": "beta-Al0.75In0.25GaO3", "face": "001", "first": "beta-Al0.75Ga1.25O3", "second": "beta-Al0.75In0.25GaO3"}, "junction": "β-Al₀.₇₅Ga₁.₂₅O₃/β-Al₀.₇₅In₀.₂₅GaO₃ on β-Al₀.₇₅In₀.₂₅GaO₃(001)", "structure": "β-gallia", "substrate": "β-Al₀.₇₅In₀.₂₅GaO₃", "face": "(001)", "method": {"program": "dft", "version": "0.2.0 for most permittivities and relaxations of superlattices", "settings": "PAW at 520 eV. Each layer is relaxed in r²SCAN as a strained bulk crystal. Its band edges are those of a dielectric-dependent hybrid, which is PBE0 with its share of exact exchange set once to the inverse of the layer's electronic permittivity in r²SCAN. r²SCAN adds the shifts from a finer k-mesh and from spin–orbit coupling. The potentials at the atoms of an r²SCAN superlattice line up the two layers, whose middles are held while the interfaces relax, and the barriers are the mean of its two interfaces'."}, "check_against_measurements": {"summary": "The barrier for electrons was compared with 10 measured junctions of β-(Al,Ga)₂O₃ on β-Ga₂O₃ (Bhuiyan et al., 2020, 2021 and 2023; Wakabayashi et al., 2018), each a valence offset from photoemission plus measured gaps, with up to 52% Al, which was rounded to eighths. Its mean error was 0.07 eV in a value and 0.12 eV in a change between two junctions, but nine of the ten come from one laboratory and are uncertain by 0.15 to 0.2 eV, and four are on (100), which isn't offered here since its calculated value depends by up to 0.2 eV on where the alloy's cell is cut. The barrier for holes, on which the type of alignment rests, failed its check, and the face's effect, alloys with In or more Al, other substrates and the gaps are unchecked.", "properties": {"barrier for electrons": {"bar": "met", "least_change_taken_as_resolved": "0.2 eV"}}, "failed": {"barrier for holes": "an error in a change of 0.133 eV, against a bar of 0.06 and 0.125 for predicting no change"}}, "warnings": "An alloy is one small ordered cell, the interfaces are undoped, and the atoms don't vibrate. Whether a layer could be grown, or would relax its strain, separate or take another structure, is untested.", "definitions": "The barrier for electrons is the second layer's conduction edge less the first's, and that for holes is the first's valence edge less the second's. Of the four methods, the last is the result, and the only one that the check against measurements speaks of. The substrate only sets the lattice in the plane. Strain is positive under tension, against a lattice that in an alloy is interpolated linearly between calculated ones.", "barriers_from_the_first_layer_into_the_second_eV": {"r²SCAN": {"electrons": -0.176, "holes": 0.011}, "HSE06": {"electrons": -0.194, "holes": 0.006}, "dielectric-dependent hybrid": {"electrons": -0.206, "holes": -0.01}, "that hybrid with spin–orbit coupling": {"electrons": -0.206, "holes": -0.01}}, "calculated_alignment": "between straddling and staggered, as one barrier is under 0.1 eV", "layers": [{"material": "β-Al₀.₇₅Ga₁.₂₅O₃", "is_an_ordered_model_of_an_alloy": true, "strains_along_the_cell_vectors_in_the_plane_percent": [1.51, 1.54], "principal_strains_in_the_plane_percent": [1.51, 1.54], "strain_along_the_growth_percent": -0.94, "mean_bonds_A": {"Al–O": 1.951, "Ga–O": 2.001, "Ga–O in tetrahedra": 1.852}, "electronic_permittivity_r2scan": 3.47, "share_of_exact_exchange": 0.288, "orbitals_of_the_edges_r2scan": {"valence": {"O 2p": 0.985, "Ga 3d": 0.01}, "conduction": {"O 2s": 0.305, "O 2p": 0.051, "Al 3s": 0.136, "Ga 4s": 0.499, "Ga 4p": 0.007}}, "gap_eV": {"r²SCAN": 3.463, "HSE06": 4.59, "dielectric-dependent hybrid": 5.711, "that hybrid with spin–orbit coupling": 5.711}, "structure_before_relaxing_A": {"symbols": ["O", "O", "O", "O", "O", "O", "O", "O", "O", "O", "O", "O", "Al", "Al", "Al", "Ga", "Ga", "Ga", "Ga", "Ga"], "cell": [[12.268, 0.0, 0.0], [0.0, 3.037, 0.0], [-1.365993, 0.0, 5.51972]], "positions": [[1.873961, 0.0, 0.607169], [8.007961, 1.5185, 0.607169], [5.733868, 0.0, 1.418568], [11.867868, 1.5185, 1.418568], [9.548697, 0.0, 2.412118], [3.414697, 1.5185, 2.412118], [1.35331, 0.0, 3.107603], [7.48731, 1.5185, 3.107603], [5.168139, 0.0, 4.101152], [-0.965861, 1.5185, 4.101152], [9.028046, 0.0, 4.912551], [2.894046, 1.5185, 4.912551], [7.667958, 0.0, 1.733192], [1.533958, 1.5185, 1.733192], [3.234049, 0.0, 3.786528], [9.368049, 1.5185, 3.786528], [10.883851, 0.0, 1.131543], [4.749851, 1.5185, 1.131543], [0.018156, 0.0, 4.388178], [6.152156, 1.5185, 4.388178]]}, "structure_after_relaxing_A": {"symbols": ["O", "O", "O", "O", "O", "O", "O", "O", "O", "O", "O", "O", "Al", "Al", "Al", "Ga", "Ga", "Ga", "Ga", "Ga"], "cell": [[12.268, 0.0, 0.0], [0.0, 3.037, 0.0], [-1.422758, 0.0, 5.517537]], "positions": [[1.827111, 0.0, 0.65846], [7.909241, 1.5185, 0.621422], [5.763336, 0.0, 1.426803], [11.94117, 1.5185, 1.457933], [9.470285, -0.0, 2.361862], [3.355297, 1.5185, 2.401401], [1.381353, 0.0, 3.117992], [7.437922, 1.5185, 3.079419], [5.045409, 0.0, 4.064052], [-1.005289, 1.5185, 4.090267], [9.006754, -0.0, 4.933738], [2.896588, 1.5185, 4.871229], [7.619466, 0.0, 1.720166], [1.533194, 1.5185, 1.756887], [3.201865, 0.0, 3.768977], [9.331863, 1.5185, 3.78028], [10.924872, -0.0, 1.17901], [4.751534, 1.5185, 1.137974], [0.000845, 0.0, 4.39074], [6.059601, 1.5185, 4.356755]]}}, {"material": "β-Al₀.₇₅In₀.₂₅GaO₃", "is_an_ordered_model_of_an_alloy": true, "strains_along_the_cell_vectors_in_the_plane_percent": [0.0, 0.0], "principal_strains_in_the_plane_percent": [0.0, 0.0], "strain_along_the_growth_percent": 0.18, "mean_bonds_A": {"In–O": 2.134, "Al–O": 1.952, "Ga–O in tetrahedra": 1.848}, "electronic_permittivity_r2scan": 3.5, "share_of_exact_exchange": 0.286, "orbitals_of_the_edges_r2scan": {"valence": {"O 2p": 0.982, "Ga 3d": 0.009}, "conduction": {"O 2s": 0.293, "O 2p": 0.071, "In 5s": 0.152, "Al 3s": 0.125, "Ga 4s": 0.345, "Ga 4p": 0.008}}, "gap_eV": {"r²SCAN": 3.298, "HSE06": 4.402, "dielectric-dependent hybrid": 5.495, "that hybrid with spin–orbit coupling": 5.496}, "structure_before_relaxing_A": {"symbols": ["O", "O", "O", "O", "O", "O", "O", "O", "O", "O", "O", "O", "In", "Al", "Al", "Al", "Ga", "Ga", "Ga", "Ga"], "cell": [[12.268, 0.0, 0.0], [0.0, 3.037, 0.0], [-1.343098, 0.0, 5.632068]], "positions": [[1.876479, 0.0, 0.619527], [8.010479, 1.5185, 0.619527], [5.739752, 0.0, 1.447441], [11.873752, 1.5185, 1.447441], [9.558702, 0.0, 2.461214], [3.424702, 1.5185, 2.461214], [1.3662, 0.0, 3.170854], [7.5002, 1.5185, 3.170854], [5.18515, 0.0, 4.184626], [-0.94885, 1.5185, 4.184626], [9.048423, 0.0, 5.01254], [2.914423, 1.5185, 5.01254], [7.675147, 0.0, 1.768469], [1.541147, 1.5185, 1.768469], [3.249755, 0.0, 3.863598], [9.383755, 1.5185, 3.863598], [10.888545, 0.0, 1.154574], [4.754545, 1.5185, 1.154574], [0.036357, 0.0, 4.477494], [6.170357, 1.5185, 4.477494]]}, "structure_after_relaxing_A": {"symbols": ["O", "O", "O", "O", "O", "O", "O", "O", "O", "O", "O", "O", "In", "Al", "Al", "Al", "Ga", "Ga", "Ga", "Ga"], "cell": [[12.268, 0.0, 0.0], [0.0, 3.037, 0.0], [-1.369563, 0.0, 5.642331]], "positions": [[1.861829, 0.0, 0.683848], [8.062135, 1.5185, 0.451186], [5.5535, 0.0, 1.359284], [11.971689, 1.5185, 1.501123], [9.686109, 0.0, 2.592343], [3.311747, 1.5185, 2.449983], [1.364576, 0.0, 3.170517], [7.57182, 1.5185, 3.338657], [5.041604, 0.0, 4.09301], [-0.943006, 1.5185, 4.246213], [9.199362, 0.0, 5.063364], [2.867673, 1.5185, 4.898256], [7.639539, 0.0, 1.792389], [1.513563, 1.5185, 1.808799], [3.178093, 0.0, 3.793542], [9.477558, 1.5185, 3.965351], [10.966855, 0.0, 1.219566], [4.561281, 1.5185, 1.057844], [0.054026, 0.0, 4.528783], [6.044414, 1.5185, 4.409256]]}}], "superlattice": {"thicknesses_A": {"β-Al₀.₇₅Ga₁.₂₅O₃": 13.8, "β-Al₀.₇₅In₀.₂₅GaO₃": 14.1}, "atoms_held": [1, 4, 7, 10, 13, 16, 19, 21, 23, 25, 26, 28, 31, 34, 37, 39, 41, 44, 46, 48, 51, 53, 54, 56, 58, 60, 63, 66, 69, 72, 75, 78, 80, 82, 85, 88, 91, 93, 95, 98], "structure_before_relaxing_A": {"symbols": ["O", "O", "O", "O", "O", "O", "O", "O", "O", "O", "O", "O", "O", "O", "O", "O", "O", "O", "O", "O", "O", "O", "O", "O", "O", "O", "O", "O", "O", "O", "Al", "Al", "Al", "Al", "Al", "Al", "Al", "Al", "Ga", "Ga", "Ga", "Ga", "Ga", "Ga", "Ga", "Ga", "Ga", "Ga", "Ga", "Ga", "O", "O", "O", "O", "O", "O", "O", "O", "O", "O", "O", "O", "O", "O", "O", "O", "O", "O", "O", "O", "O", "O", "O", "O", "O", "O", "O", "O", "O", "O", "In", "In", "Al", "Al", "Al", "Al", "Al", "Al", "Al", "Al", "Ga", "Ga", "Ga", "Ga", "Ga", "Ga", "Ga", "Ga", "Ga", "Ga"], "cell": [[12.268, 0.0, 0.0], [0.0, 3.037, 0.0], [5.287198, 0.0, 27.89967]], "positions": [[1.827111, 0.0, 0.65846], [12.672353, 0.0, 6.175997], [11.249595, 0.0, 11.693534], [7.909241, 1.5185, 0.621422], [6.486483, 1.5185, 6.138959], [5.063725, 1.5185, 11.656496], [5.763336, 0.0, 1.426803], [4.340578, 0.0, 6.94434], [2.91782, 0.0, 12.461877], [11.94117, 1.5185, 1.457933], [10.518412, 1.5185, 6.97547], [9.095654, 1.5185, 12.493007], [9.470285, 0.0, 2.361862], [8.047527, 0.0, 7.879399], [6.624769, 0.0, 13.396936], [3.355297, 1.5185, 2.401401], [1.932539, 1.5185, 7.918938], [12.777781, 1.5185, 13.436475], [1.381353, 0.0, 3.117992], [12.226595, 0.0, 8.635529], [7.437922, 1.5185, 3.079419], [6.015164, 1.5185, 8.596956], [5.045409, 0.0, 4.064052], [3.622651, 0.0, 9.581589], [11.262711, 1.5185, 4.090267], [9.839953, 1.5185, 9.607804], [9.006754, 0.0, 4.933738], [7.583996, 0.0, 10.451275], [2.896588, 1.5185, 4.871229], [13.74183, 1.5185, 10.388766], [7.619466, 0.0, 1.720166], [6.196708, 0.0, 7.237703], [4.77395, 0.0, 12.75524], [1.533194, 1.5185, 1.756887], [12.378436, 1.5185, 7.274424], [10.955678, 1.5185, 12.791961], [3.201865, 0.0, 3.768977], [1.779107, 0.0, 9.286514], [9.331863, 1.5185, 3.78028], [7.909105, 1.5185, 9.297817], [10.924872, 0.0, 1.17901], [9.502114, 0.0, 6.696547], [8.079356, 0.0, 12.214084], [4.751534, 1.5185, 1.137974], [3.328776, 1.5185, 6.655511], [14.174018, 1.5185, 12.173048], [12.268845, 0.0, 4.39074], [10.846087, 0.0, 9.908277], [6.059601, 1.5185, 4.356755], [4.636843, 1.5185, 9.874292], [9.888153, 0.0, 17.298856], [8.51859, 0.0, 22.941187], [3.820459, 1.5185, 17.066194], [14.718896, 1.5185, 22.708525], [13.579824, 0.0, 17.974292], [12.210261, 0.0, 23.616623], [7.730013, 1.5185, 18.116131], [6.36045, 1.5185, 23.758462], [5.444433, 0.0, 19.207351], [16.34287, 0.0, 24.849682], [11.338071, 1.5185, 19.064991], [9.968508, 1.5185, 24.707322], [10.760463, 0.0, 14.143194], [9.3909, 0.0, 19.785525], [8.021337, 0.0, 25.427856], [4.699707, 1.5185, 14.311334], [15.598144, 1.5185, 19.953665], [14.228581, 1.5185, 25.595996], [14.437491, 0.0, 15.065687], [13.067928, 0.0, 20.708018], [11.698365, 0.0, 26.350349], [8.452881, 1.5185, 15.21889], [7.083318, 1.5185, 20.861221], [5.713755, 1.5185, 26.503552], [6.327249, 0.0, 16.036041], [4.957686, 0.0, 21.678372], [15.856123, 0.0, 27.320703], [12.26356, 1.5185, 15.870933], [10.893997, 1.5185, 21.513264], [9.524434, 1.5185, 27.155595], [15.665863, 0.0, 18.407397], [14.2963, 0.0, 24.049728], [9.539887, 1.5185, 18.423807], [8.170324, 1.5185, 24.066138], [12.57398, 0.0, 14.766219], [11.204417, 0.0, 20.40855], [9.834854, 0.0, 26.050881], [6.605445, 1.5185, 14.938028], [5.235882, 1.5185, 20.580359], [16.134319, 1.5185, 26.22269], [6.725179, 0.0, 17.834574], [5.355616, 0.0, 23.476905], [12.587605, 1.5185, 17.672852], [11.218042, 1.5185, 23.315183], [9.449913, 0.0, 15.50146], [8.08035, 0.0, 21.143791], [6.710787, 0.0, 26.786122], [3.172301, 1.5185, 15.381933], [14.070738, 1.5185, 21.024264], [12.701175, 1.5185, 26.666595]]}, "structure_after_relaxing_A": {"symbols": ["O", "O", "O", "O", "O", "O", "O", "O", "O", "O", "O", "O", "O", "O", "O", "O", "O", "O", "O", "O", "O", "O", "O", "O", "O", "O", "O", "O", "O", "O", "Al", "Al", "Al", "Al", "Al", "Al", "Al", "Al", "Ga", "Ga", "Ga", "Ga", "Ga", "Ga", "Ga", "Ga", "Ga", "Ga", "Ga", "Ga", "O", "O", "O", "O", "O", "O", "O", "O", "O", "O", "O", "O", "O", "O", "O", "O", "O", "O", "O", "O", "O", "O", "O", "O", "O", "O", "O", "O", "O", "O", "In", "In", "Al", "Al", "Al", "Al", "Al", "Al", "Al", "Al", "Ga", "Ga", "Ga", "Ga", "Ga", "Ga", "Ga", "Ga", "Ga", "Ga"], "cell": [[12.268, 0.0, 0.0], [0.0, 3.037, 0.0], [5.287198, 0.0, 27.89967]], "positions": [[1.826251, 0.0, 0.641583], [12.672353, 0.0, 6.175997], [11.235435, 0.0, 11.702635], [7.887493, 1.5185, 0.627381], [6.486483, 1.5185, 6.138959], [5.099762, 1.5185, 11.678632], [5.748849, 0.0, 1.394534], [4.340578, 0.0, 6.94434], [2.955198, 0.0, 12.498038], [11.938998, 1.5185, 1.469615], [10.518412, 1.5185, 6.97547], [9.080994, 1.5185, 12.506975], [9.467158, 0.0, 2.349539], [8.047527, 0.0, 7.879399], [6.660126, 0.0, 13.494495], [3.35334, 1.5185, 2.388468], [1.932539, 1.5185, 7.918938], [12.778799, 1.5185, 13.432451], [1.382178, 0.0, 3.114689], [12.226595, 0.0, 8.635529], [7.432894, 1.5185, 3.077399], [6.015164, 1.5185, 8.596956], [5.047068, 0.0, 4.055337], [3.622651, 0.0, 9.581589], [11.261083, 1.5185, 4.096064], [9.839953, 1.5185, 9.607804], [9.006754, 0.0, 4.933738], [7.583753, 0.0, 10.464535], [2.896588, 1.5185, 4.871229], [13.755853, 1.5185, 10.401169], [7.606141, 0.0, 1.729322], [6.196708, 0.0, 7.237703], [4.834968, 0.0, 12.797555], [1.528884, 1.5185, 1.74495], [12.378436, 1.5185, 7.274424], [10.934094, 1.5185, 12.802952], [3.200219, 0.0, 3.762874], [1.779107, 0.0, 9.286514], [9.337158, 1.5185, 3.775199], [7.909105, 1.5185, 9.297817], [10.928381, 0.0, 1.158911], [9.502114, 0.0, 6.696547], [8.06464, 0.0, 12.241251], [4.730937, 1.5185, 1.103448], [3.328776, 1.5185, 6.655511], [14.198057, 1.5185, 12.184881], [12.268845, 0.0, 4.39074], [10.843228, 0.0, 9.915015], [6.059601, 1.5185, 4.356755], [4.643571, 1.5185, 9.89179], [9.866869, 0.0, 17.283855], [8.51859, 0.0, 22.941187], [3.843471, 1.5185, 17.054242], [14.718896, 1.5185, 22.708525], [13.579824, 0.0, 17.974292], [12.205529, 0.0, 23.606334], [7.730013, 1.5185, 18.116131], [6.367332, 1.5185, 23.768393], [5.444433, 0.0, 19.207351], [16.327219, 0.0, 24.826976], [11.338071, 1.5185, 19.064991], [9.982404, 1.5185, 24.723502], [10.779473, 0.0, 14.16377], [9.3909, 0.0, 19.785525], [8.046541, 0.0, 25.447343], [4.684361, 1.5185, 14.164758], [15.598144, 1.5185, 19.953665], [14.217726, 1.5185, 25.620566], [14.458801, 0.0, 15.108897], [13.067928, 0.0, 20.708018], [11.74668, 0.0, 26.366389], [8.401366, 1.5185, 15.174485], [7.083318, 1.5185, 20.861221], [5.691301, 1.5185, 26.474331], [6.284657, 0.0, 16.009261], [4.957686, 0.0, 21.678372], [15.819985, 0.0, 27.27503], [12.269871, 1.5185, 15.879471], [10.893997, 1.5185, 21.513264], [9.605665, 1.5185, 27.205458], [15.665863, 0.0, 18.407397], [14.272083, 0.0, 24.056188], [9.539887, 1.5185, 18.423807], [8.186084, 1.5185, 24.074614], [12.605563, 0.0, 14.792827], [11.204417, 0.0, 20.40855], [9.876444, 0.0, 26.08424], [6.524515, 1.5185, 14.893174], [5.235882, 1.5185, 20.580359], [16.11646, 1.5185, 26.183855], [6.716139, 0.0, 17.816202], [5.355616, 0.0, 23.476905], [12.594551, 1.5185, 17.676237], [11.218042, 1.5185, 23.315183], [9.417673, 0.0, 15.48701], [8.08035, 0.0, 21.143791], [6.692827, 0.0, 26.751012], [3.225497, 1.5185, 15.345743], [14.070738, 1.5185, 21.024264], [12.727224, 1.5185, 26.760605]]}}, "run_times": ["r²SCAN relaxation of a strained layer in the DFT code, 2 runs (20 atoms): 29 to 50 s each on 16 vCPUs (AMD EPYC).", "r²SCAN bands and permittivity of a strained layer in the DFT code, 2 runs (20 atoms): 78 to 203 s each on 16 vCPUs (AMD EPYC, Intel Xeon).", "r²SCAN, HSE06, dielectric-dependent hybrid and spin–orbit levels of a strained layer in the DFT code, 2 runs (20 atoms): 72 to 171 s each on 16 vCPUs (AMD EPYC, Intel Xeon).", "r²SCAN relaxation of the superlattice (100 atoms): 62 s on 16 vCPUs (AMD EPYC)."]}